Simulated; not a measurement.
{"formula": "Zr4RhC2", "space_group": "Cmcm", "property": "optical response and colour of a metal", "method": {"name": "r²SCAN", "program": "dft", "known_error": "In our tests on 21 metals, its reflectance near 633 nm missed the measured one by 4 percentage points in the median, but by 19 to 28 in copper, TiN and AuAl₂, and in an earlier test by 38 in VN."}, "notes": ["The spectrum is that of independent particles, without local fields or spin–orbit coupling. The free electrons' damping isn't calculated, but taken as 0.1 eV. The transitions between bands are smeared by 0.1 eV, and their lifetimes, which would smooth peaks and dips, are left out.", "A reflectance is a flat surface's at normal incidence, and the colour is that of its mirror reflection in daylight. They and ε are means over polarisations. The film is free-standing and has that mean ε, and the sunlight is AM1.5G. The sphere is far smaller than the wavelength, and a value for a range is a mean over photon energy.", "The lowest plasmon is taken as the first energy at which ε₁ rises through zero with an ε₂ under 2, or under 5 if that zero is sharp. The strongest peak of energy loss can lie far higher. Over 8 eV ε₁ often grazes zero, so the plasmon can be many eV wide, and another zero could have counted. Its energy hasn't been tested against measurement."], "structure": {"cell": {"a": 3.356, "b": 11.232, "c": 12.048}, "sites": [["Zr", "4a", 0, 0, 0], ["Zr", "4c", 0, 0.4325, 0.25], ["Zr", "8f", 0, 0.269, 0.6083], ["Rh", "4c", 0, 0.1094, 0.25], ["C", "8f", 0, 0.3649, 0.0601]], "relaxed_in": "r²SCAN", "starting_structure": "a calculated one from the Alexandria database"}, "values": {"unscreened_plasma_energy_of_free_electrons_eV": 2.76, "least_unscreened_plasma_energy_over_polarisations_eV": 1.94, "polarisation_of_plasmon_and_onset": "along a", "lowest_plasmon_eV": 18.3, "interband_onset_eV": null, "reflectance_percent": {"450 nm": 41, "550 nm": 45, "633 nm": 50, "650 nm": 50}, "permittivity_at_633_nm": {"ε1": 0.87, "ε2": 15}, "interband_ε2": {"0.5 eV": 82, "0.75 eV": 58, "1 eV": 34, "1.25 eV": 26, "1.5 eV": 22, "2 eV": 15, "3 eV": 13, "5 eV": 10}, "colour_CIELAB": {"L*": 73, "a*": 2, "b*": 5, "C*": 5}, "sunlight_absorbed_by_an_opaque_piece_percent": 46, "daylight_through_a_10_nm_film_percent": 32, "width_of_hyperbolic_range_eV": 0.0, "absorption_of_a_small_sphere_in_water_um2_per_um3": {"400 to 700 nm": 16, "700 to 1350 nm": 5.7}, "mean_interband_ε2_from_800_to_2500_nm": 42}, "ground_state": {"method": "r²SCAN", "program": "dft", "energy_above_hull_meV_per_atom": 56, "magnetic_order": "none"}, "notes_on_the_results": {"notes": ["The free electrons' plasma energy is 2.76 eV (3.9 along a, 1.9 along b and 1.9 along c). The plasmon is given for light polarised along a, where the crystal conducts best. That polarisation's ε₁ first rises through zero at 2.28 eV, but with an ε₂ of 11 that is too damped to count as a plasmon. The lowest zero that is sharp, or has little loss, is the plasmon at 18.30 eV.", "For light polarised along a, the ε₂ of the transitions between bands is already over 1 at 0.3 eV, the lowest energy that is looked at, so no onset is given. A clear window, in which it stays under 1 just above the plasmon, is looked for only where the plasmon lies under 5 eV.", "At 633 nm, by axis, ε is −4.0 + 13i along a, 3.2 + 16i along b and 3.5 + 16i along c. Depending on the polarisation, it reflects 54% along a, 47% along b and 47% along c, a contrast of 7 points.", "The absorption of a small sphere of it in water has no strong, clear peak between 0.5 and 5 eV, but rises to 45 μm² per μm³ by 5 eV. The sphere's plasmon needs ε₁ near −3.5 and a small ε₂.", "From 0.3 eV, the lowest energy that is looked at, to 2.28 eV, ε₁ is negative for one polarisation and positive for another, and that is the widest of several such stretches. But to count as hyperbolic it has to be larger in size than ε₂ in both, and no such range is 0.05 eV wide. Within that stretch it comes nearest at 0.57 eV, where ε is −47 + 119i along a, 35 + 86i along b and 14 + 47i along c."]}, "run_times": {"this_property": ["r²SCAN single point with independent-particle optics (14 atoms, 324 k-points, 194 bands, k·p interpolation between the k-points): 4.6 min on 4 vCPUs (Intel Xeon)."]}}